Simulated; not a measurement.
{"formula": "Pt3Zn", "space_group": "C2/m", "property": "Bader charges", "method": {"name": "r²SCAN, with Bader's analysis of the density", "program": "our DFT code", "known_error": "In our tests on over 100 crystals, our DFT code's and VASP's mean charges of an element differed by 0.01 e in the median, and by about 0.3 e at most, in perchlorates, where our DFT code's match a calculation with all the electrons."}, "notes": ["A Bader charge is not an oxidation state: in a salt it's usually smaller, and in an alloy it also counts how the atoms share the space.", "Our own script averages the atoms' charges, and gives any maximum of the density on a bond between two like atoms of a non-metal or metalloid to those atoms.", "Electrons between the atoms, as in an electride, count as an atom's unless the density has a maximum there.", "The values leave out spin–orbit coupling."], "structure": {"cell": {"a": 9.184, "b": 2.782, "c": 4.75, "beta": 102.08}, "sites": [["Pt", "2a", 0, 0, 0], ["Pt", "4i", 0.2425, 0, 0.7456], ["Zn", "2d", 0, 0.5, 0.5]], "relaxed_in": "r²SCAN", "starting_structure": "a calculated one from the Alexandria database"}, "values": {"mean_charges_e": {"Pt": -0.24, "Zn": 0.72}, "mean_basin_volumes_Å3": {"Pt": 16.4, "Zn": 10.2}}, "ground_state": {"method": "r²SCAN", "program": "our DFT code", "energy_above_hull_meV_per_atom": 43, "magnetic_order": "none"}, "notes_on_the_results": {"notes": ["The remaining notes are on the crystal's structure and ground state.", "The crystal lies 43 meV per atom above another structure of this formula, a measured one (COD 1522607) in space group Pm-3m."]}, "run_times": {"this_property": ["Our DFT code, r²SCAN single point with Bader charges (4 atoms, 3,456 k-points): 21 s on 16 vCPUs (Intel Xeon)."]}}